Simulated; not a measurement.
{"formula": "Th2C2S", "space_group": "C2/c", "property": "relaxed structure and formation energy", "method": {"name": "r²SCAN", "program": "our DFT code", "known_error": "On compounds other than oxides and halides in our tests, it missed measured formation enthalpies by 0.06 eV per atom and volumes by 1.6% on average. Its competing phases and elements may have used any of our builds. Put on one zero, their energies agreed within 0.13 meV per atom in nine of ten, but about one magnetic run in fifty ended in another state."}, "notes": ["A learned potential took the relaxation's first steps, and DFT finished it. No distortion of lower symmetry was looked for, except any that an order of spins or orbitals brings, so the crystal may be unstable against one.", "The values with spin–orbit coupling rest on a further run, with no atom moved. All the others leave it out. In our tests on ThN and ThTe, the coupling raised the formation energy by 0.01 eV per atom in our DFT code, but by 0.06 and 0.03 in VASP.", "The hull is built from a list of measured and predicted phases of these elements, in the same method. Most of those were relaxed by a learned potential and then loosely by DFT, which in a few left the potential's cell as it was.", "In our tests the cohesive energies of Th to Cm missed by up to 1 eV per atom.", "The states at the Fermi level are averaged over about 0.1 eV.", "Our list of phases has no other structure of this formula, so none was compared.", "Thorium has no stable isotope, so this crystal is radioactive."], "values": {"formation_energy_eV_per_atom": -1.179, "energy_above_hull_meV_per_atom": 0, "cohesive_energy_eV_per_atom": 7.19, "band_gap_eV": 0.0, "states_at_fermi_level_per_eV_per_atom": 0.35, "unenhanced_sommerfeld_coefficient_mJ_per_K2_per_mol_of_atoms": 0.84, "density_g_per_cm3": 9.04, "volume_Å3_per_atom": 19.11, "magnetic_order": "none", "formation_energy_with_spin_orbit_eV_per_atom": -1.17, "band_gap_with_spin_orbit_eV": 0.0, "states_at_fermi_level_with_spin_orbit_per_eV_per_atom": 0.34, "dimensions_of_bonding": 3, "is_polar": false, "nearest_neighbours_Å": {"C–C": 1.39, "Th–C": 2.31, "Th–S": 2.99}, "neighbours": {"Th": "5 C (1 at 2.31 and 4 at 2.62 to 2.84 Å) and 3 S (1 at 2.99, 1 at 3.04 and 1 at 3.06 Å) [1 more C at 3.69 Å]", "C": "1 C at 1.39 Å and 5 Th (1 at 2.31 and 4 at 2.62 to 2.84 Å)", "S": "6 Th (2 at 2.99, 2 at 3.04 and 2 at 3.06 Å)"}, "shortest_distances_of_other_pairs_Å": {"Th–Th": 3.7}, "lowest_mixture_of_other_formulas": [{"formula": "Th2CS", "space_group": "R-3m", "share_of_atoms": 0.8, "formation_energy_eV_per_atom": -1.388, "structure_is_by_analogy": true}, {"formula": "C", "share_of_atoms": 0.2}], "energy_above_that_mixture_meV_per_atom": -68}, "structure": {"cell": {"a": 13.903, "b": 4.188, "c": 6.71, "beta": 101.93}, "sites": [["Th", "8f", 0.1417, 0.2076, 0.1465], ["C", "8f", 0.2195, 0.3662, 0.5279], ["S", "4e", 0, 0.71, 0.25]], "relaxed_in": "r²SCAN", "before_relaxation": {"source": "a calculated one from the Alexandria database", "space_group": "C2/c", "cell": {"a": 13.825, "b": 4.192, "c": 6.714, "beta": 101.81}, "sites": [["Th", "8f", 0.1409, 0.2045, 0.1456], ["C", "8f", 0.2199, 0.3669, 0.5289], ["S", "4e", 0, 0.7071, 0.25]]}}, "notes_on_the_results": {"notes": ["Through its 5 C and 3 S, Th shares faces with 4 Th, edges with 10 Th, and corners with 3 Th.", "The formation energy is relative to fcc Th, graphite and orthorhombic S₈.", "The relaxed crystal is itself among the listed phases, one from Alexandria.", "No lower state came from starting with parallel spins."]}, "run_times": {"relaxation_and_ground_state": ["The learned potential PET-MAD, first guess at the structure, which DFT may not use (10 atoms): 18 s on 4 vCPUs (AMD EPYC).", "Our DFT code, r²SCAN single point, 5 runs (10 atoms): from 12 s (72 k-points, spin-polarised) to 29 s (160 k-points, spin-polarised, light settings) on 4 vCPUs, summing to 95 s.", "Our DFT code, r²SCAN relaxation (10 atoms, 225 k-points, 7 steps): 67 s on 4 vCPUs (Intel Xeon Platinum 8124M).", "Our DFT code, r²SCAN single point with band energies (10 atoms, 240 k-points, bands at 314 k-points): 28 s on 4 vCPUs (Intel Xeon 6975P-C).", "Our DFT code, r²SCAN single point with density of states (10 atoms, 135 k-points, 1,080-point k-mesh for the density of states): 42 s on 4 vCPUs (Intel Xeon).", "Our DFT code, r²SCAN+SOC single point with density of states (10 atoms, 135 k-points, 1,080-point k-mesh for the density of states): 25 s on 16 vCPUs (AMD EPYC).", "Together these used 23 vCPU-minutes."]}}